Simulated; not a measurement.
{"formula": "Rb3Li2AuF9", "space_group": "P-3m1", "property": "magnetic ground state among collinear orders", "method": {"name": "r²SCAN", "program": "dft", "known_error": "On insulators without a U in our tests, it told rightly whether a magnet has a net moment or is an antiferromagnet in 124 of 135, missed measured ordered moments by 0.4 μB on average, and gave an order to 9 of 22 that really have none. Its competing phases and elements may have used any of our builds. Put on one zero, their energies agreed within 0.13 meV per atom in nine of ten, but about one magnetic run in fifty ended in another state."}, "notes": ["The moments are spins alone, and a site's is that within a sphere whose radius is about 0.4 of its atom's shortest bond.", "A label such as F2 counts that element's sites, in the structure's order.", "The values with spin–orbit coupling rest on a further run, with no atom moved and the spins started along c. All the others leave it out.", "The nearest spins form triangles, whose three spins can't all be opposed. So a non-collinear order, which this search leaves out, may be lower."], "caution": "Some of these results are doubtful; see the notes after them.", "values": {"magnetic_order": "antiferromagnetic", "kind_of_order_is_decided_in_this_method": true, "net_moment_μB_per_formula_unit": 0.0, "site_moments_μB": {"Au": [0.41, -0.41], "F2": [0.13, -0.13, 0.0]}, "with_spin_orbit": {"sizes_of_spin_moments_μB": {"Au": 0.4}}, "without_it_on_the_same_k_points": {"sizes_of_spin_moments_μB": {"Au": 0.41}}, "list_of_orders_from_another_structure_or_filling": [{"order": "the ground state's order (spins opposed in half of the Au–Au pairs at 5.90 Å, all at 5.93 Å and all at 7.52 Å)", "energy_meV_per_magnetic_atom": -4.7}, {"order": "spins opposed in half of the Au–Au pairs at 5.90 Å, all at 5.93 Å and none at 7.52 Å", "energy_meV_per_magnetic_atom": -4.7}, {"order": "spins opposed in none of the Au–Au pairs at 5.90 Å, none at 5.93 Å and all at 7.52 Å", "energy_meV_per_magnetic_atom": 0.0}, {"order": "parallel spins", "energy_meV_per_magnetic_atom": 0}, {"order": "spins opposed in all of the Au–Au pairs at 5.90 Å, none at 5.93 Å and all at 7.52 Å", "energy_meV_per_magnetic_atom": 0.9}]}, "structure": {"cell": {"a": 5.91, "c": 7.518}, "sites": [["Rb", "1a", 0, 0, 0], ["Rb", "2d", "1/3", "2/3", 0.3097], ["Li", "2d", "1/3", "2/3", 0.907], ["Au", "1b", 0, 0, 0.5], ["F", "3e", 0.5, 0, 0], ["F", "6i", 0.1606, 0.8394, 0.6537]], "relaxed_in": "r²SCAN", "starting_structure": "a calculated one from the Alexandria database"}, "ground_state": {"method": "r²SCAN", "program": "dft", "energy_above_hull_meV_per_atom": 30}, "notes_on_the_results": {"notes": ["By their coarse meshes of k-points, the list's energies can be several meV off.", "The runs in the list of orders had another structure, spin state or filling of the orbitals than the ground state, so their energies don't measure the coupling of its spins.", "Spins are opposed in 2/3 of the Au–Au pairs at 5.91 Å and in all at 7.52 Å. The spins form alternating (011) layers, 4.2 Å apart.", "This is the lowest state found from 14 collinear starts. The list's distances and energies, per Au, are from rougher runs with fewer k-points, on one structure close to the final one. With the two compared states relaxed and with the full k-points, this state lies 4.7 meV per Au below parallel spins. The list leaves out further states, from +0.9 up.", "Parallel spins gain 136 meV per Au on leaving the crystal's symmetry, under which the electrons share a degenerate level's orbitals equally. That comes from filling some of those orbitals rather than others, together with the distortion, and mostly from the filling if the atoms hardly move. The comparison of the orders allows for it.", "A distortion to a lower symmetry strains the crystal by up to 0.4% and shifts atoms by up to 0.09 Å, which is averaged out in the structure that is given. Before that averaging, Au has 6 F (2 at 1.92 and 4 at 2.06 Å).", "Without a U, the gap in r²SCAN of a compound with moments on an open d shell can be several times too narrow."]}}